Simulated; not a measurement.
{"material": "amorphous SiO₂/largely crystalline HfO₂ with an oxide layer of 75% Sn and 25% Y", "family": "dipole layers between amorphous silica and largely crystalline hafnia", "design": {"dopant": "Sn", "codopant": "Y", "share": 25}, "added_cations_1e14_per_cm2": {"Sn": 5.44, "Y": 1.81}, "method": "Learned potentials made this structure. NEP89 quenched the two films, and PET-MAD relaxed them, and then, with every mass set to 25 u, melted the middle of the stack at 5000 K, held it at 3200 K for 4.5 ps, cooled it to 1400 K in 9 ps and then to 100 K, and relaxed it. r²SCAN at 500 eV (PAW, Γ point, dipole correction) then relaxed it for up to 12 steps, towards 0.12 eV/Å. Atoms tagged 0 stayed where the potentials put them, and those tagged 2 moved as one body. The undoped stacks' and crystalline oxides' values were calculated beforehand in the DFT code, with the same PAW files. A threshold shift is the vacuum step of a blank, which is the same stack with a layer of HfO₂, less this stack's.", "check_against_measurements": "This method missed its check: for six elements, differences between mean shifts were 0.32 V off, where 0.25 was allowed and predicting no change gives 0.44. That supports a large change's direction, and not its size. The other quantities are unchecked. No measured shift was compared for Sn. Measured with Y alone, in other stacks: −0.14 V for 0.1 nm of its oxide, and −0.22 V for 0.7 nm (Zheng et al., IEEE Transactions on Electron Devices, 2022).", "limits": "There is no silicon channel, gate metal or fixed charge, and the layer was put at the interface by hand. The potentials have no explicit long-range electrostatics. PET-MAD's energies favour large dipoles more than r²SCAN's do, so it probably exaggerates differences between layers. The slab's free faces can set its gap. The melt's height is fixed by an assumed volume for each oxide, which the added thickness mostly repeats.", "note": "This is one small glass. Its step scatters from glass to glass by 0.6 to 1.2 V, depending on the layer, so only the mean of many is a prediction. A state's shares are as the DFT code divides it among the atoms, and another division would give other shares.", "zero_of_the_shifts": "The blank only adds HfO₂ to HfO₂, which should shift nothing, yet its vacuum step lies 0.26 ± 0.05 V from that of the stack with no layer, for an unknown cause. So the zero of these shifts is unsure by about that much, and those from the blank were mostly more negative than the measured ones. This layer's mean shift is negative from the blank and positive from the stack with no layer, so the calculation doesn't show which way it moves a threshold.", "threshold_shift_of_all_cells_V": {"mean": -0.056, "standard_error": 0.067, "cells": 123, "mean_from_the_stack_with_no_layer": 0.187}, "r2SCAN": {"vacuum_step_hafnia_less_silica_eV": -2.128, "slab_gap_eV": 1.968, "highest_filled_state_shares": {"Si": 0.03, "O": 0.95, "Hf": 0.01, "Sn": 0.0, "Y": 0.02}, "lowest_empty_state_shares": {"Si": 0.0, "O": 0.54, "Hf": 0.09, "Sn": 0.37, "Y": 0.0}, "threshold_shift_V": 0.861, "largest_force_left_eV_per_angstrom": 0.094, "dopants": {"Sn": {"effective_coordination_number": 4.89, "oxygen_bond_angstrom": 2.023, "share_of_its_oxygens_on_Si": 0.21, "share_of_its_oxygens_on_Hf": 0.82}, "Y": {"effective_coordination_number": 5.52, "oxygen_bond_angstrom": 2.245, "share_of_its_oxygens_on_Si": 0.17, "share_of_its_oxygens_on_Hf": 0.83}}, "Si_O_Si_bridges": 44, "oxygens_on_one_Si": 8, "O_O_bonds": 0}, "structure_from_the_learned_potentials": {"cell_angstrom": [10.5, 10.5, 29.0], "elements": "Si O Si O O O O O O Si O O Si O O O Si O O O Si O O O Si O O O O O Si O Si Si Si Si Si Si O O O O O Si Si O O O Si O O Si O Si Si O O Si O Si O O O O Si O O O O O Si O O O O Hf O O O O Hf O O Hf O Hf Hf O O O O O Hf O Hf O Hf O Hf Hf Hf O Hf O Hf O Hf O Hf O O Hf O O Hf O Hf O O O O O O Hf Hf Hf Hf O O O O Hf O O O O O O O O O Hf O O Sn O Y O Sn O O O O O O O Sn Y O O Sn O Sn Sn O O O", "tags": "11010110011110111000000011111010111100011100100100101001100110111001000112222112122212121111211211121212221122211211221112111221122222221111221211111111111111111111111", "positions_angstrom": [[1.353, 5.403, 12.192], [9.215, 2.876, 12.558], [9.562, 9.841, 6.495], [10.373, 8.938, 12.001], [8.583, 8.67, 5.886], [7.712, 5.012, 11.594], [1.24, 1.955, 12.616], [3.155, 3.699, 8.05], [9.185, 4.072, 5.79], [3.707, 6.558, 10.888], [3.913, 10.473, 9.776], [0.936, 7.63, 14.016], [8.062, 8.346, 9.569], [2.905, 9.26, 7.782], [3.642, 7.922, 10.034], [5.989, 3.642, 10.063], [2.949, 9.259, 9.395], [1.441, 1.63, 7.485], [7.373, 2.01, 5.969], [2.531, 6.176, 7.5], [7.741, 3.559, 6.421], [5.068, 5.57, 7.779], [2.299, 7.861, 5.559], [6.284, 1.317, 8.241], [10.046, 8.081, 13.328], [1.424, 2.768, 9.83], [9.441, 9.189, 9.519], [2.259, 4.138, 11.859], [5.646, 0.573, 11.634], [8.574, 0.166, 7.511], [6.822, 10.022, 11.9], [7.752, 3.458, 8.076], [4.067, 0.415, 11.334], [6.933, 2.588, 9.196], [6.111, 4.648, 11.384], [8.908, 1.633, 11.568], [7.122, 0.737, 6.984], [2.515, 6.272, 5.882], [0.587, 4.054, 7.505], [3.372, 9.827, 12.279], [6.965, 8.418, 16.253], [3.251, 5.408, 9.865], [2.121, 0.061, 5.581], [1.067, 1.28, 5.916], [8.938, 6.058, 11.438], [4.037, 5.784, 5.405], [10.129, 0.573, 5.582], [1.46, 9.512, 9.986], [3.575, 5.255, 8.334], [0.416, 9.106, 7.006], [3.095, 7.141, 15.368], [7.108, 8.424, 6.585], [9.059, 6.842, 12.873], [5.492, 5.781, 6.219], [1.964, 9.177, 6.456], [7.062, 9.133, 10.563], [6.574, 9.041, 13.157], [1.657, 3.068, 8.222], [7.347, 8.009, 8.145], [2.05, 2.628, 11.352], [8.518, 6.92, 10.166], [6.373, 9.893, 6.426], [2.505, 6.593, 12.034], [3.482, 1.921, 11.346], [0.003, 9.761, 10.601], [0.985, 2.749, 5.207], [1.237, 5.369, 5.334], [7.985, 2.028, 10.288], [6.233, 7.219, 5.953], [6.572, 4.59, 5.893], [0.334, 4.105, 5.904], [8.103, 0.444, 12.38], [5.608, 3.914, 12.733], [2.265, 8.118, 21.972], [0.502, 3.184, 23.787], [4.014, 7.004, 22.259], [5.759, 5.598, 21.773], [8.811, 6.735, 18.019], [0.857, 0.856, 17.681], [7.518, 0.377, 23.724], [5.953, 2.645, 19.423], [4.01, 3.188, 23.786], [0.508, 0.375, 23.73], [4.007, 1.753, 22.261], [3.573, 1.66, 17.491], [0.514, 7.001, 22.266], [8.968, 5.632, 19.592], [7.506, 3.187, 23.783], [4.24, 1.665, 20.14], [0.61, 8.019, 16.752], [3.381, 0.936, 14.544], [6.301, 9.552, 18.992], [9.256, 4.337, 23.36], [0.766, 5.092, 13.717], [5.691, 5.896, 19.554], [2.252, 0.341, 21.776], [4.824, 9.383, 20.134], [5.948, 6.5, 14.452], [4.702, 0.853, 15.982], [2.256, 4.336, 23.361], [9.319, 0.918, 19.424], [5.758, 2.869, 21.966], [0.362, 3.249, 17.254], [4.006, 5.628, 23.727], [0.504, 1.751, 22.258], [4.02, 8.436, 23.787], [10.463, 9.873, 16.578], [0.437, 6.605, 20.132], [5.759, 4.338, 23.355], [7.513, 8.437, 23.785], [5.764, 8.121, 21.964], [3.636, 3.768, 17.102], [4.284, 7.316, 20.173], [9.257, 5.597, 21.78], [5.086, 7.308, 16.019], [4.728, 5.256, 16.316], [9.267, 9.589, 23.356], [9.267, 8.119, 21.972], [6.468, 0.802, 15.017], [10.175, 2.388, 15.286], [4.473, 9.329, 15.763], [0.518, 8.434, 23.793], [7.217, 4.418, 19.506], [2.423, 1.143, 19.13], [1.26, 6.478, 15.798], [7.509, 1.753, 22.254], [5.766, 9.586, 23.356], [7.406, 7.015, 20.168], [6.195, 1.88, 17.689], [5.761, 0.344, 21.773], [7.505, 5.629, 23.732], [7.514, 7.004, 22.26], [4.01, 0.377, 23.729], [2.255, 2.865, 21.975], [9.262, 0.344, 21.769], [2.25, 5.593, 21.777], [0.572, 1.495, 20.16], [9.168, 9.644, 18.523], [5.865, 7.0, 17.948], [9.168, 2.292, 17.936], [0.508, 5.626, 23.737], [2.265, 9.586, 23.361], [7.567, 1.643, 20.167], [9.256, 2.871, 21.967], [7.606, 8.279, 18.175], [10.365, 4.371, 18.918], [7.777, 2.104, 16.217], [10.169, 0.819, 10.902], [5.777, 4.536, 14.599], [1.081, 10.377, 14.992], [2.03, 3.222, 15.913], [3.241, 9.837, 19.146], [4.633, 4.256, 18.968], [8.694, 0.143, 16.117], [4.945, 2.952, 15.575], [9.315, 8.842, 14.532], [1.67, 5.208, 19.456], [2.805, 9.124, 14.185], [5.219, 6.053, 11.267], [7.738, 3.967, 14.94], [7.514, 9.618, 14.79], [10.297, 4.869, 16.08], [1.583, 1.761, 14.538], [9.611, 4.015, 14.211], [2.214, 5.522, 17.53], [2.112, 3.302, 18.717], [10.496, 5.526, 11.264]]}, "structure_after_r2SCAN": {"cell_angstrom": [10.5, 10.5, 29.0], "elements": "Si O Si O O O O O O Si O O Si O O O Si O O O Si O O O Si O O O O O Si O Si Si Si Si Si Si O O O O O Si Si O O O Si O O Si O Si Si O O Si O Si O O O O Si O O O O O Si O O O O Hf O O O O Hf O O Hf O Hf Hf O O O O O Hf O Hf O Hf O Hf Hf Hf O Hf O Hf O Hf O Hf O O Hf O O Hf O Hf O O O O O O Hf Hf Hf Hf O O O O Hf O O O O O O O O O Hf O O Sn O Y O Sn O O O O O O O Sn Y O O Sn O Sn Sn O O O", "tags": "11010110011110111000000011111010111100011100100100101001100110111001000112222112122212121111211211121212221122211211221112111221122222221111221211111111111111111111111", "positions_angstrom": [[1.375, 5.405, 12.159], [9.246, 2.888, 12.468], [9.562, 9.841, 6.495], [10.28, 8.913, 11.934], [8.583, 8.67, 5.886], [7.718, 4.951, 11.489], [1.218, 1.914, 12.506], [3.155, 3.699, 8.05], [9.185, 4.072, 5.79], [3.735, 6.567, 10.86], [3.944, 10.494, 9.723], [0.897, 7.573, 13.883], [8.108, 8.349, 9.524], [2.905, 9.26, 7.782], [3.673, 7.931, 10.012], [5.946, 3.635, 9.99], [2.974, 9.27, 9.386], [1.441, 1.63, 7.485], [7.373, 2.01, 5.969], [2.531, 6.176, 7.5], [7.741, 3.559, 6.421], [5.068, 5.57, 7.779], [2.299, 7.861, 5.559], [6.284, 1.317, 8.241], [9.998, 8.018, 13.242], [1.416, 2.783, 9.82], [9.518, 9.125, 9.416], [2.276, 4.127, 11.864], [5.679, 0.604, 11.58], [8.574, 0.166, 7.511], [6.854, 10.048, 11.821], [7.752, 3.458, 8.076], [4.104, 0.435, 11.276], [6.916, 2.583, 9.169], [6.108, 4.631, 11.297], [8.911, 1.628, 11.512], [7.122, 0.737, 6.984], [2.515, 6.272, 5.882], [0.587, 4.054, 7.505], [3.435, 9.81, 12.192], [6.879, 8.351, 16.105], [3.236, 5.418, 9.862], [2.121, 0.061, 5.581], [1.067, 1.28, 5.916], [8.941, 6.005, 11.369], [4.037, 5.784, 5.405], [10.129, 0.573, 5.582], [1.501, 9.516, 10.022], [3.575, 5.255, 8.334], [0.416, 9.106, 7.006], [3.041, 7.043, 15.202], [7.108, 8.424, 6.585], [9.029, 6.754, 12.826], [5.492, 5.781, 6.219], [1.964, 9.177, 6.456], [7.141, 9.229, 10.461], [6.598, 8.976, 13.0], [1.657, 3.068, 8.222], [7.347, 8.009, 8.145], [2.069, 2.632, 11.313], [8.514, 6.925, 10.151], [6.373, 9.893, 6.426], [2.542, 6.59, 12.02], [3.503, 1.933, 11.314], [0.005, 9.739, 10.54], [0.985, 2.749, 5.207], [1.237, 5.369, 5.334], [7.957, 2.032, 10.27], [6.233, 7.219, 5.953], [6.572, 4.59, 5.893], [0.334, 4.105, 5.904], [8.116, 0.459, 12.37], [5.587, 3.872, 12.621], [2.142, 7.942, 21.75], [0.379, 3.009, 23.566], [3.891, 6.828, 22.037], [5.637, 5.422, 21.552], [8.696, 6.564, 17.803], [0.795, 0.752, 17.431], [7.395, 0.202, 23.502], [5.841, 2.479, 19.216], [3.887, 3.013, 23.564], [0.386, 0.2, 23.508], [3.885, 1.578, 22.039], [3.498, 1.553, 17.308], [0.391, 6.826, 22.044], [8.857, 5.464, 19.372], [7.383, 3.011, 23.562], [4.129, 1.501, 19.934], [0.564, 7.9, 16.596], [3.296, 0.861, 14.421], [6.191, 9.366, 18.829], [9.134, 4.161, 23.139], [0.759, 5.078, 13.674], [5.59, 5.736, 19.334], [2.13, 0.165, 21.554], [4.687, 9.218, 19.927], [5.905, 6.432, 14.291], [4.648, 0.747, 15.814], [2.133, 4.16, 23.139], [9.192, 0.765, 19.223], [5.635, 2.693, 21.744], [0.277, 3.08, 17.106], [3.884, 5.452, 23.505], [0.381, 1.575, 22.037], [3.897, 8.261, 23.566], [10.385, 9.731, 16.364], [0.323, 6.474, 19.926], [5.636, 4.162, 23.133], [7.391, 8.261, 23.563], [5.642, 7.945, 21.742], [3.553, 3.664, 16.91], [4.164, 7.139, 19.954], [9.134, 5.421, 21.558], [5.018, 7.224, 15.835], [4.627, 5.161, 16.117], [9.144, 9.414, 23.135], [9.145, 7.943, 21.75], [6.396, 0.712, 14.835], [10.098, 2.299, 15.132], [4.401, 9.234, 15.59], [0.396, 8.258, 23.571], [7.12, 4.26, 19.294], [2.321, 0.995, 18.895], [1.229, 6.367, 15.644], [7.386, 1.577, 22.033], [5.644, 9.41, 23.134], [7.306, 6.863, 19.956], [6.113, 1.689, 17.507], [5.638, 0.168, 21.552], [7.382, 5.454, 23.511], [7.391, 6.828, 22.038], [3.888, 0.202, 23.507], [2.132, 2.689, 21.754], [9.14, 0.168, 21.547], [2.127, 5.417, 21.556], [0.456, 1.332, 19.933], [9.072, 9.487, 18.324], [5.792, 6.849, 17.746], [9.064, 2.152, 17.768], [0.385, 5.45, 23.516], [2.142, 9.411, 23.139], [7.446, 1.48, 19.964], [9.133, 2.696, 21.745], [7.523, 8.125, 17.991], [10.283, 4.22, 18.75], [7.691, 2.027, 16.022], [10.134, 0.788, 10.817], [5.745, 4.469, 14.475], [0.989, 10.268, 14.787], [1.949, 3.137, 15.746], [3.134, 9.686, 18.901], [4.554, 4.095, 18.758], [8.628, 0.083, 15.957], [4.927, 2.86, 15.442], [9.262, 8.725, 14.481], [1.57, 5.087, 19.266], [2.749, 9.031, 14.017], [5.251, 6.056, 11.203], [7.697, 3.934, 14.824], [7.462, 9.543, 14.658], [10.243, 4.757, 15.98], [1.496, 1.66, 14.409], [9.578, 3.994, 14.121], [2.186, 5.44, 17.382], [2.024, 3.18, 18.524], [10.524, 5.521, 11.214]]}, "run_times": ["melt and quench of 2 cells with the learned potential PET-MAD, 64 runs (167 atoms): 2,192 to 5,399 s each on 4 vCPUs (AMD EPYC, Intel Xeon).", "r²SCAN relaxation, 127 runs (167 atoms): 117 to 1,279 s each on 16 vCPUs (AMD EPYC, Intel Xeon).", "HSE06 single point, 4 runs (167 atoms): 496 to 995 s each on 16 vCPUs (AMD EPYC, Intel Xeon)."]}